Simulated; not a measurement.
{"formula": "Cs2RbK3H6", "space_group": "C2/m", "property": "relaxed structure and formation energy", "method": {"name": "r²SCAN+rVV10", "program": "dft"}, "notes": ["A learned potential took the relaxation's first steps, and DFT finished it. No distortion of lower symmetry was looked for, except any that an order of spins or orbitals brings, so the crystal may be unstable against one.", "The hull is built from a list of measured and predicted phases of these elements, in the same method. Most of those were relaxed by a learned potential and then loosely by DFT, which in a few left the potential's cell as it was.", "The formation energy leaves out zero-point energy, which matters with so much hydrogen.", "A label such as K1 counts that element's sites, in the structure's order.", "The formation energy is relative to bcc Cs, bcc Rb, bcc K and H₂ molecules.", "Our list of phases has no other structure of this formula, so none was compared.", "The gap in r²SCAN+rVV10 is typically 20 to 30% too narrow, by our tests."], "values": {"formation_energy_eV_per_atom": -0.284, "energy_above_hull_meV_per_atom": 17, "cohesive_energy_eV_per_atom": 1.88, "band_gap_eV": 2.96, "gap_is_direct": false, "least_direct_gap_eV": 3.05, "density_g_per_cm3": 2.56, "volume_Å3_per_atom": 25.68, "magnetic_order": "none", "dimensions_of_bonding": 3, "is_polar": false, "nearest_neighbours_Å": {"K–H": 2.81, "Rb–H": 2.98, "Cs–H": 3.06}, "neighbours": {"Cs": "6 H (3 at 3.06 and 3 at 3.09 Å) [CsH₆ octahedron, angles 84 to 96°]", "Rb": "6 H (4 at 2.98 and 2 at 3.00 Å) [RbH₆ octahedron, angles 85 to 95°]", "K1": "6 H (2 at 2.81 and 4 at 2.92 Å) [KH₆ octahedron, angles 86 to 94°]", "K2": "6 H at 2.82 to 2.95 Å [KH₆ octahedron, angles 86 to 95°]", "H1": "3 K (1 at 2.81 and 2 at 2.84 Å) and 3 Cs at 3.09 Å", "H2": "3 K (2 at 2.82 and 1 at 2.95 Å), 1 Rb at 3.00 Å and 2 Cs at 3.06 Å", "H3": "3 K (1 at 2.83 and 2 at 2.92 Å), 2 Rb at 2.98 Å and 1 Cs at 3.06 Å"}, "lowest_mixture_of_other_formulas": [{"formula": "KH", "space_group": "Fm-3m", "share_of_atoms": 0.5, "formation_energy_eV_per_atom": -0.309, "structure_is_from": "the Materials Project"}, {"formula": "CsH", "space_group": "Pm-3m", "share_of_atoms": 0.333, "formation_energy_eV_per_atom": -0.3, "structure_is_from": "the Materials Project"}, {"formula": "RbH", "space_group": "Fm-3m", "share_of_atoms": 0.167, "formation_energy_eV_per_atom": -0.279, "structure_is_from": "the Materials Project"}], "energy_above_that_mixture_meV_per_atom": 17}, "structure": {"cell": {"a": 18.277, "b": 4.14, "c": 8.404, "beta": 104.25}, "sites": [["Cs", "4i", 0.332, 0, 0.6661], ["Rb", "2a", 0, 0, 0], ["K", "2c", 0, 0, 0.5], ["K", "4i", 0.3351, 0, 0.164], ["H", "4i", 0.1583, 0, 0.6013], ["H", "4i", 0.1688, 0, 0.0656], ["H", "4i", 0.4951, 0, 0.2529]], "relaxed_in": "r²SCAN+rVV10", "before_relaxation": {"source": "a calculated one from the Alexandria database", "space_group": "C2/m", "cell": {"a": 18.376, "b": 4.187, "c": 8.436, "beta": 103.7}, "sites": [["Cs", "4i", 0.3327, 0, 0.6678], ["Rb", "2a", 0, 0, 0], ["K", "2c", 0, 0, 0.5], ["K", "4i", 0.3356, 0, 0.1646], ["H", "4i", 0.1587, 0, 0.5995], ["H", "4i", 0.1685, 0, 0.0655], ["H", "4i", 0.4953, 0, 0.2526]]}}, "notes_on_the_results": {"notes": ["The CsH in the mixture lies 7 meV per atom below a measured form, which is in space group Fm-3m (COD 9008622).", "No moments survive from a start with parallel spins.", "The band gap is indirect, from Γ to the zone-boundary point k = (0.5, 0.5, 0). The least direct gap lies at the zone-boundary point k = (1, 0, 0). Here k is in the reciprocal axes of the conventional cell."], "on_the_method": {"known_error": "On compounds with a large volume per atom in our tests, it missed measured formation enthalpies by 0.06 eV per atom and volumes by 1.7% on average. Its competing phases and elements may have used any of our builds. Put on one zero, their energies agreed within 0.13 meV per atom in nine of ten, but about one magnetic run in fifty ended in another state."}}, "run_times": {"relaxation_and_ground_state": ["The learned potential PET-MAD, first guess at the structure, which DFT may not use (12 atoms): 15 s on 4 vCPUs (AMD EPYC).", "r²SCAN+rVV10 single point (12 atoms, 36 k-points, spin-polarised): 9 s on 4 vCPUs (AMD EPYC).", "r²SCAN+rVV10 single point (12 atoms, 135 k-points): 6 s on 16 vCPUs (Intel Xeon).", "r²SCAN+rVV10 relaxation (12 atoms, 36 k-points, 5 steps): 7 s on 16 vCPUs (Intel Xeon).", "r²SCAN+rVV10 single point with band energies, 2 runs (12 atoms, 36 k-points): 6 s (bands at 35 k-points) and 15 s (bands at 85 k-points) on 16 vCPUs (Intel Xeon).", "Together these used 11 vCPU-minutes."]}}